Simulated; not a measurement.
{"formula": "BaYS2F", "space_group": "P4/mmm", "property": "electric field gradients and quadrupole couplings", "method": {"name": "r²SCAN+rVV10", "program": "dft", "known_error": "In our tests on 74 crystals, 83 quadrupole couplings of various elements lay typically 10% from the measured ones, and within 25% four times in five, though small ones can be far off."}, "notes": ["The gradients are for atoms at rest. Vzz is the tensor's principal value of largest size. A coupling is the size of eQVzz/h, for the isotope's tabulated quadrupole moment Q (Stone, IAEA, INDC(NDS)-0833, 2021).", "The remaining notes are on the crystal's structure and ground state.", "The gap in r²SCAN+rVV10 is typically 20 to 30% too narrow, by our tests."], "values": {"sites": {"Ba": {"Vzz_1e21_V_per_m2": -1.62, "asymmetry": 0.0, "isotope": "137Ba", "quadrupole_coupling_size_MHz": 9.27, "highest_NQR_line_MHz": 4.63}, "Y": {"Vzz_1e21_V_per_m2": -3.73, "asymmetry": 0.0}, "S": {"Vzz_1e21_V_per_m2": -1.87, "asymmetry": 0.48, "Vzz_axis": "at right angles to c (towards a neighbouring Y)", "isotope": "33S", "quadrupole_coupling_size_MHz": 3.14, "highest_NQR_line_MHz": 1.63}, "F": {"Vzz_1e21_V_per_m2": 2.17, "asymmetry": 0.0}}}, "structure": {"cell": {"a": 5.328, "c": 4.324}, "sites": [["Ba", "1a", 0, 0, 0], ["Y", "1d", 0.5, 0.5, 0.5], ["S", "2e", 0, 0.5, 0.5], ["F", "1c", 0.5, 0.5, 0]], "relaxed_in": "r²SCAN+rVV10", "starting_structure": "a calculated one from the Alexandria database"}, "ground_state": {"method": "r²SCAN+rVV10", "program": "dft", "energy_above_hull_meV_per_atom": 48, "magnetic_order": "none"}, "notes_on_the_results": {"notes": ["By Löwdin's projections, S's p orbital along the axis of Vzz holds 1.62 electrons, and the two across it 1.63 each on average. These counts move charge from anions to cations, so they compare only between sites with like neighbours, and to about 0.03 electron. In our tests an imbalance of under 0.2 electron followed the gradient poorly."]}, "run_times": {"this_property": ["r²SCAN+rVV10 single point with electric field gradients (5 atoms, 300 k-points): 17 s on 4 vCPUs (Intel Xeon).", "r²SCAN+rVV10 single point (5 atoms, 300 k-points): 11 s on 4 vCPUs (AMD EPYC).", "Together these used 1.9 vCPU-minutes."]}}